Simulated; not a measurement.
{"property": "adsorption energy", "adsorbate": "triazole", "adsorbate_name": "1,2,4-triazole", "adsorbate_formula": "C2H3N3", "surface": "W(110), with half a layer of O in threefold hollows (2×1)", "series": ["Adsorption of aromatic rings on W(110), with half a layer of O in threefold hollows (2×1), changing the ring", "Adsorption of triazole on metals with adsorbed O, changing the metal, with its usual cover of O"], "definition": "The energy of the slab with one adsorbate, less those of the relaxed clean slab and the free adsorbate, so that a negative one means binding. It has no zero-point, thermal or spin–orbit term.", "method": "Plane-wave PAW DFT, with a dipole correction and Gaussian smearing of 0.2 eV, extrapolated to none. r²SCAN+rVV10 relaxed the slabs at a cutoff of 570 eV with a Γ-centred 3×3 mesh. rev-vdW-DF2 and vdW-DF2 each relaxed the lowest structure and its references again, with no search of its own (so a looser form may be lower in it) and with the slab scaled to its own lattice, at 510 eV (570 for vdW-DF2). The free adsorbate is in a box, at Γ with 0.01 eV of smearing. The DFT code's cutoffs are the middle of a smooth edge, and its single points have its search for lower electronic states. The slab's runs have no spin.", "slab": "The slab was cut from the bulk crystal, with 4 atomic layers. The lowest 2 are held at the bulk's places. Its cell has 64 W and 8 O, and one adsorbate on one side, which is 0.88 per nm².", "search": "The learned potential PET-MAD with D3 and another learned potential proposed poses from 240 starts and 48 further moves. DFT took a few steps in 13 trials, and went on to relax 7. The search was for the whole molecule, and didn't look for its reactions, whose products may lie much lower. Starts were put in contact, so a barrier may lie between the gas and a structure here.", "known_errors": "This sort of face wasn't checked against measurements. On others r²SCAN+rVV10 mostly bound small adsorbates too strongly, with mean errors of 23% for atoms, radicals and CO on bare metals, 31% for other molecules there and 41% on bare conducting compounds. Against the RPA on its own structures, on Cu, Ru, Mo and TiN, r²SCAN+rVV10 bound molecules more strongly by 0.42 eV on average (44%, in 38 cases), and atoms and radicals by 0.45 eV (12%, in 17). rev-vdW-DF2 did so by 21% and 13%. In 70 random cases, two searches that were at least as thorough as this one differed by over 0.05 eV in five (by up to 1.2 eV, or about 50%), and in a sixth only one of them found a minimum with the molecule whole. So a lower structure is missed in a few per cent or more. In 25 cases, 1.3 to 2 times the area moved the energy by 0.02 eV on average (1%), and 0.19 at most. On ten metallic faces two more held layers moved CO's and O's energies by 0.06 eV on average (2%), and by 0.13 at most.", "adsorption_energy_eV": {"r²SCAN+rVV10": -1.35, "rev-vdW-DF2": -1.22, "vdW-DF2": -0.98}, "agreement": "The 3 functionals agree on the sign. They span 0.37 eV, or 27% of r²SCAN+rVV10's value.", "lower_product_from_another_start": {"about": "So in r²SCAN+rVV10 the whole adsorbate is at best metastable. The barrier to this wasn't calculated and may be high, and other products may lie lower.", "binding": "It is split into C2H2N3 (bonded to the surface's W) and H (bonded to the surface's W). Within the adsorbate 1 C–H bond opened.", "energy_from_the_same_zero_eV": {"r²SCAN+rVV10": -2.2, "rev-vdW-DF2": -1.94, "vdW-DF2": -1.14}}, "log10_of_the_desorption_rate_per_s": {"about": "Only an estimate, which takes the binding energy for the barrier. Its prefactor of 1e16 per second is assumed, and could be off by two or three powers of ten. Each 0.1 eV of error in the energy is about another, and r²SCAN+rVV10 mostly binds too strongly, so the true rate is probably higher, and may lie outside the range. A reaction may come first.", "150 °C": {"r²SCAN+rVV10": 0, "range_over_the_functionals": [0, 4]}, "300 °C": {"r²SCAN+rVV10": 4, "range_over_the_functionals": [4, 7]}}, "in_r²SCAN+rVV10": {"geometry": {"about": "A bond here is a distance within 0.4 Å of the sum of two covalent radii, or 0.3 Å with H.", "binding": "1 of its N is bonded to 1 W of the surface. It donates 1 hydrogen bond.", "bonds_to_the_surface": {"adsorbate N (which had bonds to 1 C and 1 N) to surface W (which had 1 O among its neighbours)": {"ang": [2.25], "bond_index_ICOBI": [0.37]}}, "hydrogen_bonds_ang": [{"adsorbate N–H···O": 1.83}], "height_of_its_lowest_N_over_the_outermost_O_ang": 1.16, "its_most_changed_bonds_free_and_adsorbed_ang": {"N–H": [[1.006, 1.025]], "C–N": [[1.359, 1.342], [1.322, 1.335], [1.345, 1.333], [1.318, 1.324]], "N–N": [[1.35, 1.355]]}, "angles_free_and_adsorbed_deg": {"at its bonded N": [[101.7], [103.3]]}, "largest_move_in_the_slab_but_for_H_ang": {"W": 0.17}, "shortest_distance_to_its_periodic_images_ang": 7.46}, "parts_of_the_energy_eV": {"straining_the_slab": 0.3, "straining_the_adsorbate": 0.05, "joining_the_two_in_those_shapes": -1.7}, "rVV10's_term_within_the_whole_eV": -0.37, "bader_charges_e": {"net_on_the_adsorbate's_atoms": 0.08, "at_its_closest_bonds_before_and_after": {"adsorbate N (which had bonds to 1 C and 1 N)": [-0.7, -0.83], "surface W (which had 1 O among its neighbours)": [0.38, 0.59]}}, "dipole_of_the_free_adsorbate_debye": 2.85, "work_function_clean_and_covered_eV": [5.13, 4.55], "d_band_centre_of_the_clean_site_from_the_fermi_level_eV": {"W": -0.18}, "other_relaxed_structures": [{"binding": "1 of its N is bonded to 1 W of the surface.", "closest_bonds": ["adsorbate N (which had bonds to 2 C) to surface W (which had 1 O among its neighbours), 2.26 Å"], "energy_from_the_same_zero_eV": -1.31}, {"binding": "1 of its N is bonded to 1 W of the surface. It donates 1 hydrogen bond.", "closest_bonds": ["adsorbate N (which had bonds to 1 C and 1 N) to surface W (which had 1 O among its neighbours), 2.28 Å"], "energy_from_the_same_zero_eV": -1.3}, {"binding": "1 of its N is bonded to 2 W of the surface; 1 of its C is bonded to 1 W of the surface.", "closest_bonds": ["adsorbate N (which had bonds to 2 C) to surface W (which had 2 O among its neighbours), 2.14 Å", "adsorbate C (which had bonds to 1 H and 2 N) to surface W (which had 1 O among its neighbours), 2.26 Å"], "energy_from_the_same_zero_eV": -0.77}], "structure": {"about": "In Å, from the slab's nearest atom, with z along the outward normal.", "cell_ang": [[10.951, 0.0, 0.0], [-3.65, 10.325, 0.0], [0.0, 0.0, 29.0]], "adsorbate": ["C -3.71 1.80 2.00", "N -3.41 1.49 3.27", "C -2.21 0.94 3.18", "N -1.80 0.91 1.91", "N -2.76 1.46 1.13", "H -4.64 2.26 1.69", "H -1.62 0.56 3.99", "H -0.95 0.56 1.47"], "nearest_atoms_of_the_slab": ["O 0.00 0.00 0.00", "W -2.39 1.72 -1.08", "O -6.38 2.58 -0.04", "O -0.78 2.66 -0.01", "O -5.47 0.00 -0.04", "W -5.01 1.64 -1.21", "W -1.45 -0.83 -1.25", "W 0.50 1.66 -1.20", "W -4.07 -0.94 -1.19", "W -5.88 4.24 -1.19", "W -3.25 4.34 -1.24", "W 1.41 -0.92 -1.17"]}}, "as_the_other_functionals_relaxed_it": {"rev-vdW-DF2": {"lattice_longer_by_percent": 0.3, "bond_from_its_N_to_W_ang": 2.25}, "vdW-DF2": {"lattice_longer_by_percent": 2.7, "bond_from_its_N_to_W_ang": 2.35}}, "orbital_levels_from_the_vacuum_eV": {"about": "An empty level within 1.2 eV of the vacuum is left out.", "r²SCAN+rVV10": {"free_adsorbate": {"highest_filled": -6.96}}}, "runs_below": "They are those on the slab with its adsorbate, and any that ran out of memory. The references' had like inputs, and are left out with their warnings. The first steps were stopped after six on purpose, which the DFT code can call a failure.", "run_times": ["relaxations with a learned potential, and not DFT (80 atoms): 37 s on one shared H100.", "search for poses with the learned potential PET-MAD-S 1.6.0 and D3 (80 atoms): 799 s on 16 vCPUs (AMD EPYC).", "r²SCAN+rVV10 first steps from several poses in the DFT code, 4 runs (80 atoms): 1,026 to 4,264 s each on 8 vCPUs (AMD EPYC, Intel Xeon).", "r²SCAN+rVV10 relaxation, 7 runs (80 atoms): 217 to 1,067 s each on 8 vCPUs (AMD EPYC, Intel Xeon).", "r²SCAN+rVV10 single point, 6 runs (80 atoms): 200 to 383 s each on 16 vCPUs (AMD EPYC, Intel Xeon).", "run in the DFT code that needed more memory, 3 runs: 226 to 581 s each on 8 vCPUs (AMD EPYC, Intel Xeon).", "rev-vdW-DF2 relaxation, 2 runs (80 atoms): 319 to 393 s each on 8 vCPUs (AMD EPYC).", "rev-vdW-DF2 single point, 2 runs (80 atoms): 109 to 133 s each on 16 vCPUs (AMD EPYC, Intel Xeon).", "vdW-DF2 relaxation, 2 runs (80 atoms): 247 to 481 s each on 16 vCPUs (AMD EPYC).", "vdW-DF2 single point, 2 runs (80 atoms): 79 to 105 s each on 16 vCPUs (AMD EPYC)."]}